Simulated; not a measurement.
{"formula": "Ca3Co(CN)3", "space_group": "P6_3/m", "property": "refractive index and optical absorption", "method": {"name": "r²SCAN by independent particles, moved to HSE06's gap, without excitons, local fields, phonons or spin–orbit coupling", "program": "dft", "known_error": "In our tests on 54 crystals with direct gaps over 1.2 eV, it missed the refractive index measured below the gap by 3% on average, while Abbe numbers were about a quarter too high, and absorption near the edge was often only half the measured."}, "notes": ["The onsets share the error of HSE06's gap. In our tests on eight compounds of Cr, Fe, Co or Ni without moments, HSE06's gap was always wider than the measured one, by 0.5 to 2.3 eV, about as much as it lay above plain r²SCAN's.", "The remaining notes are on the crystal's structure and ground state.", "The gap in r²SCAN is typically 20 to 30% too narrow, by our tests."], "caution": "Some of these results are doubtful; see the notes after them.", "structure": {"cell": {"a": 8.342, "c": 5.039}, "sites": [["Ca", "6h", 0.3622, 0.0591, 0.25], ["Co", "2c", "1/3", "2/3", 0.25], ["C", "6h", 0.1417, 0.6953, 0.25], ["N", "6h", 0.0161, 0.7328, 0.25]], "relaxed_in": "r²SCAN", "starting_structure": "a guess, made by putting other elements into another crystal's structure, and relaxing or resizing it with learned potentials"}, "values": {"refractive_index_at_long_wavelengths": 2.61, "electronic_permittivity": 6.81, "refractive_index_at_589_nm": 3.28, "refractive_index_at_589_nm_by_polarisation": {"across c": 3.61, "along c": 2.49}, "birefringence_at_long_wavelengths": 0.631, "birefringence_at_589_nm": 1.125, "abbe_number": null, "onset_of_direct_absorption_at_1_per_μm_eV": 2.15, "onset_above_band_gap_eV": 0.48, "onset_of_direct_absorption_at_10_per_μm_eV": 2.34, "direct_absorption_at_589_nm_per_μm": 0.098, "efficiency_of_an_ideal_solar_cell_0.5_μm_thick_by_direct_absorption_percent": 14.2}, "ground_state": {"method": "r²SCAN", "program": "dft", "energy_above_hull_meV_per_atom": 0, "magnetic_order": "none"}, "notes_on_the_results": {"notes": ["Every transition is moved up by 0.44 eV, which makes the least direct gap 2.01 eV, as in HSE06. The band gap in HSE06 is 1.68 eV, and without phonons nothing is absorbed between the two.", "The transition across r²SCAN's least direct gap, at Γ, is forbidden or nearly so: its Kane energy 2|p|²/m is under 0.01 eV. The first transition at that point whose mean Kane energy is 1 eV or more lies 0.92 eV higher.", "Some polarisation reaches 1 per μm at 2.13 eV, and at 2.23 eV all of them do, a spread of 0.11 eV. By axis, it is first reached at 2.23 eV across c and 2.13 eV along c.", "Up to 9 eV, the mean ε₂, smoothed, has peaks of 8.6 at 2.7 eV, 10 at 4.0 eV and 2.4 at 6.1 eV.", "Light of 589 nm lies above the direct gap, so the index there is the real part of a complex one, which we haven't tested and which can change fast with the wavelength. The mean index rises by 0.4737 from 656 to 486 nm, for an Abbe number of 4.8, which doesn't count, since the crystal absorbs at or near those wavelengths.", "Sunlight (AM1.5G) offers 23.2 mA/cm² above the band gap of 1.68 eV, of which a film 500 nm thick on a mirror, with no reflection at its front, absorbs 11.4 by direct transitions. With only the radiative loss of a perfect absorber with that gap, a film's efficiency would be 14.2%. With so indirect a gap a real film also absorbs with a phonon's help, as silicon does, and could be far more efficient.", "If this gap lies between the filled and the empty d levels of Co, HSE06 may overstate it, since in pyrite it sets such levels over 1 eV farther apart than GW does (Zhang and Jiang, 2021, Front. Chem. 9, 747972). The onsets would then be too high, and the index too low."]}, "run_times": {"this_property": ["HSE06 single point with band energies (20 atoms, 96 k-points, bands at 3 k-points): 54 s on 16 vCPUs (AMD EPYC).", "r²SCAN single point with independent-particle optics, 2 runs (20 atoms, 96 k-points): 22 s (1 k-point for the optics, 70 empty bands) and 14 min (104 empty bands) on 4 vCPUs (AMD EPYC).", "Together these used 73 vCPU-minutes."]}}